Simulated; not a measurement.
{"formula": "Mo2Se3S", "space_group": "P3m1", "property": "point defect", "of": {"defect": "Se vacancy", "site": ["Se", "1a", 0, 0, 0.6193]}, "method": {"name": "HSE06 supercell at one k-point, with the atoms held where r²SCAN+rVV10 left them after a search in PBEsol, and corrected for its size", "program": "VASP 6.6.1, with our DFT code for the band gap and the permittivities, and pydefect 0.10.1 for the correction", "known_error": "Seven anion vacancies' levels were 0.5 eV from measured ones on average."}, "caution": "Some of these results are doubtful; see the notes after them.", "values": {"host_band_gap_eV": 1.22, "stable_charges": [0, -1], "further_charges_may_be_stable": true, "transition_levels": [{"charges": "0/-1", "above_valence_band_eV": 1.06, "below_conduction_band_eV": 0.15}]}, "structure": {"cell": {"a": 3.271, "c": 12.923}, "sites": [["Mo", "1a", 0, 0, 0], ["Mo", "1b", "1/3", "2/3", 0.4902], ["Se", "1a", 0, 0, 0.361], ["Se", "1a", 0, 0, 0.6193], ["Se", "1b", "1/3", "2/3", 0.8699], ["S", "1b", "1/3", "2/3", 0.117]], "relaxed_in": "r²SCAN+rVV10", "starting_structure": "a calculated one from the Open Quantum Materials Database"}, "ground_state": {"method": "r²SCAN+rVV10", "program": "our DFT code", "energy_above_hull_meV_per_atom": 7, "magnetic_order": "none"}, "notes_on_the_results": {"notes": ["Charges from +2 to −2 were calculated, in a supercell of 54 atoms whose images lie 9.8 Å apart. There, at one mean-value k-point, away from Γ, VASP relaxed eleven defect structures with PBEsol, and then, with r²SCAN+rVV10, the best at each charge that the defect held. A relaxation stops, often at its first step in the second functional, once it is predicted to gain under 4 meV more in the first or 8 meV in the second, and that gain is counted. One that runs out of steps may have up to 50 meV left. The size correction (after Kumagai and Oba) uses a static permittivity of 6.6 to 16.1 by axis. Of three sites it is on the one that is lowest at a charge of +2, by 0.19 and 0.22 eV in PBEsol. Its other charges were started only there, and on another site its levels may differ.", "VASP then ran HSE06 on three of the defect's structures and on the perfect cell, with the atoms held. Those are the states that were stable in r²SCAN or might become so, and the hybrid hasn't tested any other charge. The valence-band top is the perfect cell's highest level, moved by r²SCAN's step from its k-point to the true top, and the gap of 1.2 eV is HSE06's by our DFT code.", "As the Fermi level rises through the gap, the defect's charge seems to go from 0 to −1. (0/−1) lies 1.06 eV above the valence-band top and 0.15 eV below the conduction-band bottom. No positive state was found to be stable in the gap.", "Counting from the valence-band top, the study from r²SCAN+rVV10's energies, in the same gap, has (0/−1) at 1.07 eV.", "At a charge of 0, its 3 nearest Mo (at first 2.52 Å away) move about 0.05 Å inwards. At a charge of −1, with one unpaired electron and 70% of the atoms' spin on two Mo, its 3 nearest Mo (at first 2.52 Å away) move about 0.05 Å inwards.", "The study in r²SCAN has these doubts, which the hybrid hasn't tested. A separate search, for the crystal's doping limits, found this defect lower, with a formation energy at the valence-band top of 2.61 eV at a charge of −1, though perhaps on another site. So a stable charge or a level may be missing or wrong here.", "The remaining notes are on the crystal's structure and ground state.", "At its size, the gap in r²SCAN+rVV10 is typically 20 to 40% too narrow, by our tests, and can be under half the real one."]}, "run_times": {"this_property": ["Our DFT code, r²SCAN single point, 2 runs (6 atoms): 4 s (98 k-points) and 7 s (432 k-points) on 4 vCPUs (AMD EPYC).", "Our DFT code, r²SCAN single point with band energies, 3 runs (6 atoms, 225 k-points): from 5 s (bands at 12 k-points) to 13 s (bands at 123 k-points) on 4 vCPUs (AMD EPYC), summing to 27 s.", "Our DFT code, HSE06 single point with band energies (6 atoms, 144 k-points, bands at 2 k-points): 42 s on 16 vCPUs (AMD EPYC).", "Our DFT code, HSE06 single point (6 atoms, 144 k-points): 31 s on 16 vCPUs (AMD EPYC).", "Our DFT code, r²SCAN DFPT Γ-point phonons, permittivity and Born charges with their ground state (6 atoms, 225 k-points, 225-point k-mesh for the density and further k-points of its own for the field's response): 28 s on 16 vCPUs (AMD EPYC).", "pydefect, finite-size charge corrections, 13 runs: 2 to 3 s each on 4 vCPUs (AMD EPYC), summing to 29 s.", "Its runs, timed or not, include those on the perfect crystal, and the semilocal search for the defect's structures."]}}